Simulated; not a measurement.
{"formula": "C10H9ClO2", "space_group": "P-1", "property": "effective masses", "method": {"name": "r²SCAN+rVV10 without spin–orbit coupling or phonons, as the bare bands' conductivity masses, averaged over each edge's carriers at 300 K", "program": "The DFT code and BoltzTraP2 26.3.1"}, "notes": ["A carrier's mass is the harmonic mean over directions.", "The distance to the next band is the least at one k-point, among the states within 0.1 eV of the edge.", "Coordinates of k are in the reciprocal axes of the conventional cell.", "The remaining notes are on the crystal's structure and ground state.", "In a crystal of molecules, the gap in r²SCAN+rVV10 was typically 35 to 45% narrower than by G₀W₀ in our tests."], "values": {"electron_mass_mₑ": 4.4, "electron_masses_by_direction_mₑ": {"at 23° from [1−11]": 2.1, "at 23° from [10−1]": 6.3, "at 23° from [110]": 19}, "electron_density_of_states_mass_mₑ": 7.2, "effective_density_of_conduction_states_at_300_K_per_cm3": 4.8e+20, "conduction_bottom_at": "near k = (0.41, 0.24, −0.07)", "distance_to_the_next_conduction_band_eV": 0.09, "hole_mass_mₑ": 4.0, "hole_masses_by_direction_mₑ": {"at 10° from [101]": 1.6, "at 16° from [1−1−1]": 9.0, "at 19° from the normal to the ac plane": 33}, "hole_density_of_states_mass_mₑ": 7.2, "effective_density_of_valence_states_at_300_K_per_cm3": 4.9e+20, "valence_top_at": "near k = (0.06, 0.23, −0.5)", "distance_to_the_next_valence_band_eV": 0.15}, "structure": {"cell": {"a": 7.175, "b": 7.712, "c": 8.919, "alpha": 113.67, "beta": 106.78, "gamma": 91.71}, "sites": [["C", "2i", 0.0186, 0.2609, 0.024], ["C", "2i", 0.0316, 0.6805, 0.7035], ["C", "2i", 0.0911, 0.6765, 0.8644], ["C", "2i", 0.1432, 0.2557, 0.3491], ["C", "2i", 0.1911, 0.1936, 0.0768], ["C", "2i", 0.241, 0.9009, 0.5317], ["C", "2i", 0.2591, 0.193, 0.2408], ["C", "2i", 0.4238, 0.8173, 0.5493], ["C", "2i", 0.4372, 0.6673, 0.3844], ["C", "2i", 0.4449, 0.127, 0.2896], ["H", "2i", 0.0319, 0.7374, 0.1021], ["H", "2i", 0.1222, 0.634, 0.6209], ["H", "2i", 0.1002, 0.0906, 0.6419], ["H", "2i", 0.1865, 0.2508, 0.4738], ["H", "2i", 0.2766, 0.143, -0.0102], ["H", "2i", 0.29, 0.5917, 0.2973], ["H", "2i", 0.485, 0.0265, 0.182], ["H", "2i", 0.5004, 0.7302, 0.3161], ["H", "2i", 0.4722, 0.4362, 0.5929], ["O", "2i", 0.1011, 0.8333, 0.3937], ["O", "2i", 0.234, 0.0497, 0.6697], ["Cl", "2i", 0.3102, 0.595, 0.9267]], "relaxed_in": "r²SCAN+rVV10", "starting_structure": "a measured one from the Crystallography Open Database"}, "ground_state": {"method": "r²SCAN+rVV10", "program": "dft", "energy_above_hull_meV_per_atom": 189, "magnetic_order": "none"}, "notes_on_the_results": {"notes": ["The remaining notes are on the crystal's structure and ground state.", "Its volume ends 8% smaller and its cell's b ends 7% shorter than in the measured structure from which it began. The calculation leaves out thermal and zero-point expansion."], "on_the_method": {"known_error": "We have no test on crystals of molecules or on bands as narrow as its electrons' and holes', whose masses depend strongly on the functional, and whose real carriers often hop as small polarons."}}, "run_times": {"this_property": ["r²SCAN+rVV10 single point with band energies, 6 runs (44 atoms, 36 k-points): from 8 s (bands at 2 k-points) to 28 s (bands at 320 k-points) on 16 vCPUs (AMD EPYC), summing to 2.0 min.", "BoltzTraP2, band interpolation and Boltzmann transport (44 atoms, 4 bands, 585 irreducible k-points): 5 s on 4 vCPUs (AMD EPYC).", "Together these used 33 vCPU-minutes."]}}